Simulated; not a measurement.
{"formula": "DyWO4Br", "space_group": "P-1", "property": "infrared spectrum", "method": {"name": "r²SCAN, from the harmonic vibrations at Γ and the Born charges", "program": "our DFT code", "known_error": "In our tests of r²SCAN on 200 measured infrared and Raman lines of 41 crystals, half of the frequencies were within 1.6% and nine in ten within 7%, soft ones worst, but no intensity was compared with a measurement; none of those tests used our PAW files with 4f in the core."}, "notes": ["By symmetry, the optical modes are 42Ag, seen in Raman spectra alone; and 39Au, seen in infrared spectra alone.", "Only a few kinds of bond are examined in naming a mode's motion, so it may also stretch others.", "The lines are at their harmonic, transverse frequencies. Stability away from Γ wasn't calculated. Intensities are areas, averaged over directions and for a mole of the formula as it's written. A relative one has the largest as 100, and is null where symmetry forbids the line. Only the main shares of the kinetic energy are given.", "The values leave out spin–orbit coupling.", "The remaining notes are on the crystal's structure and ground state.", "Dy is calculated as trivalent, with its 4f electrons held in the core, so their moment and levels are left out. Its PAW file is pslibrary's, regenerated with an added f projector that was set by agreement with VASP.", "The gap in r²SCAN is usually too narrow, but the 4f levels that are left out, above all Pr's and Tb's, can really lie inside a wide gap, and make the real one narrower still.", "The ground state's values with spin–orbit coupling are our DFT code's without it, plus the changes that VASP finds in r²SCAN, since our DFT code can't add it with our PAW files that hold 4f electrons in the core."], "caution": "Some of these results are doubtful; see the notes after them.", "structure": {"cell": {"a": 6.946, "b": 7.236, "c": 10.87, "alpha": 102.79, "beta": 108.23, "gamma": 94.82}, "sites": [["Dy", "2i", 0.1227, 0.3372, 0.2346], ["Dy", "2i", 0.1653, 0.1045, 0.732], ["W", "2i", 0.2251, 0.8165, 0.1328], ["W", "2i", 0.2679, 0.5865, 0.6253], ["O", "2i", 0.0925, 0.0095, 0.1836], ["O", "2i", 0.1453, 0.6311, 0.198], ["O", "2i", 0.157, 0.7806, 0.7025], ["O", "2i", 0.1539, 0.7364, 0.9571], ["O", "2i", 0.1612, 0.5031, 0.4474], ["O", "2i", 0.2285, 0.3964, 0.697], ["O", "2i", 0.4657, 0.3471, 0.3334], ["O", "2i", 0.5062, 0.1124, 0.796], ["Br", "2i", 0.2367, 0.9911, 0.4787], ["Br", "2i", 0.3136, 0.2796, 0.0181]], "relaxed_in": "r²SCAN", "starting_structure": "a calculated one from the Materials Project"}, "values": {"infrared_active_lines": 39, "strongest_line_cm-1": 745, "its_intensity_km_per_mol": 1246, "total_intensity_km_per_mol": 5091, "highest_polar_longitudinal_frequency_cm-1": 1000, "lines": [{"frequency_cm-1": 31, "symmetry": "Au", "relative_intensity": 0, "raman_active": false, "kinetic_energy": "Br 71%"}, {"frequency_cm-1": 42, "symmetry": "Ag", "relative_intensity": null, "raman_active": true, "kinetic_energy": "Br 65%, Dy 16%"}, {"frequency_cm-1": 43, "symmetry": "Ag", "relative_intensity": null, "raman_active": true, "kinetic_energy": "Dy 37%, W 35%, Br 16%"}, {"frequency_cm-1": 50, "symmetry": "Ag", "relative_intensity": null, "raman_active": true, "kinetic_energy": "Br 35%, Dy 29%, W 28%"}, {"frequency_cm-1": 54, "symmetry": "Au", "relative_intensity": 0, "raman_active": false, "kinetic_energy": "Br 54%, W 24%"}, {"frequency_cm-1": 55, "symmetry": "Ag", "relative_intensity": null, "raman_active": true, "kinetic_energy": "Br 59%, W 22%"}, {"frequency_cm-1": 60, "symmetry": "Ag", "relative_intensity": null, "raman_active": true, "kinetic_energy": "Dy 33%, Br 33%, W 27%"}, {"frequency_cm-1": 70, "symmetry": "Au", "relative_intensity": 0, "raman_active": false, "kinetic_energy": "Br 51%, Dy 29%, W 15%"}, {"frequency_cm-1": 77, "symmetry": "Au", "relative_intensity": 0, "raman_active": false, "kinetic_energy": "W 32%, Dy 29%, Br 29%"}, {"frequency_cm-1": 77, "symmetry": "Ag", "relative_intensity": null, "raman_active": true, "kinetic_energy": "Dy 40%, Br 32%, W 18%"}, {"frequency_cm-1": 79, "symmetry": "Au", "relative_intensity": 0, "raman_active": false, "kinetic_energy": "Br 45%, W 32%"}, {"frequency_cm-1": 88, "symmetry": "Ag", "relative_intensity": null, "raman_active": true, "kinetic_energy": "Dy 39%, W 35%, O 16%"}, {"frequency_cm-1": 92, "symmetry": "Ag", "relative_intensity": null, "raman_active": true, "kinetic_energy": "W 51%, O 20%", "motion": "shifts WO₄ groups"}, {"frequency_cm-1": 94, "symmetry": "Au", "relative_intensity": 0, "raman_active": false, "kinetic_energy": "W 36%, O 32%, Br 23%"}, {"frequency_cm-1": 99, "symmetry": "Au", "relative_intensity": 0, "raman_active": false, "kinetic_energy": "Dy 32%, Br 29%, W 28%"}, {"frequency_cm-1": 101, "symmetry": "Ag", "relative_intensity": null, "raman_active": true, "kinetic_energy": "W 38%, Br 28%, O 20%"}, {"frequency_cm-1": 104, "symmetry": "Ag", "relative_intensity": null, "raman_active": true, "kinetic_energy": "W 41%, O 33%, Br 15%"}, {"frequency_cm-1": 108, "symmetry": "Au", "relative_intensity": 0, "raman_active": false, "kinetic_energy": "Br 36%, Dy 28%, O 21%"}, {"frequency_cm-1": 113, "symmetry": "Ag", "relative_intensity": null, "raman_active": true, "kinetic_energy": "Br 44%, O 32%"}, {"frequency_cm-1": 116, "symmetry": "Au", "relative_intensity": 2, "raman_active": false, "kinetic_energy": "W 32%, O 25%, Dy 22%"}, {"frequency_cm-1": 117, "symmetry": "Ag", "relative_intensity": null, "raman_active": true, "kinetic_energy": "Dy 32%, W 30%, O 20%"}, {"frequency_cm-1": 126, "symmetry": "Au", "relative_intensity": 7, "raman_active": false, "kinetic_energy": "Br 35%, Dy 34%, O 16%"}, {"frequency_cm-1": 126, "symmetry": "Ag", "relative_intensity": null, "raman_active": true, "kinetic_energy": "Br 39%, O 26%, Dy 25%"}, {"frequency_cm-1": 133, "symmetry": "Au", "relative_intensity": 5, "raman_active": false, "kinetic_energy": "Dy 36%, O 32%, W 16%"}, {"frequency_cm-1": 139, "symmetry": "Ag", "relative_intensity": null, "raman_active": true, "kinetic_energy": "Br 50%, Dy 29%"}, {"frequency_cm-1": 139, "symmetry": "Au", "relative_intensity": 9, "raman_active": false, "kinetic_energy": "Br 46%, Dy 36%"}, {"frequency_cm-1": 142, "symmetry": "Ag", "relative_intensity": null, "raman_active": true, "kinetic_energy": "O 52%, Dy 25%"}, {"frequency_cm-1": 143, "symmetry": "Ag", "relative_intensity": null, "raman_active": true, "kinetic_energy": "Dy 50%, Br 31%, O 17%"}, {"frequency_cm-1": 147, "symmetry": "Au", "relative_intensity": 1, "raman_active": false, "kinetic_energy": "Br 62%, Dy 16%"}, {"frequency_cm-1": 157, "symmetry": "Ag", "relative_intensity": null, "raman_active": true, "kinetic_energy": "Dy 34%, Br 31%, W 19%"}, {"frequency_cm-1": 161, "symmetry": "Ag", "relative_intensity": null, "raman_active": true, "kinetic_energy": "Br 43%, Dy 34%"}, {"frequency_cm-1": 162, "symmetry": "Au", "relative_intensity": 5, "raman_active": false, "kinetic_energy": "Dy 53%, W 29%"}, {"frequency_cm-1": 166, "symmetry": "Au", "relative_intensity": 5, "raman_active": false, "kinetic_energy": "Dy 54%, O 24%, W 18%"}, {"frequency_cm-1": 173, "symmetry": "Ag", "relative_intensity": null, "raman_active": true, "kinetic_energy": "Dy 49%, W 24%, O 18%"}, {"frequency_cm-1": 173, "symmetry": "Au", "relative_intensity": 0, "raman_active": false, "kinetic_energy": "O 54%, Dy 27%"}, {"frequency_cm-1": 191, "symmetry": "Au", "relative_intensity": 4, "raman_active": false, "kinetic_energy": "O 75%", "motion": "turns WO₄ groups"}, {"frequency_cm-1": 192, "symmetry": "Ag", "relative_intensity": null, "raman_active": true, "kinetic_energy": "O 82%", "motion": "turns WO₄ groups"}, {"frequency_cm-1": 205, "symmetry": "Au", "relative_intensity": 1, "raman_active": false, "kinetic_energy": "O 86%", "motion": "turns WO₄ groups"}, {"frequency_cm-1": 210, "symmetry": "Ag", "relative_intensity": null, "raman_active": true, "kinetic_energy": "O 71%, W 15%", "motion": "turns WO₄ groups"}, {"frequency_cm-1": 219, "symmetry": "Ag", "relative_intensity": null, "raman_active": true, "kinetic_energy": "O 66%, Dy 20%", "motion": "turns WO₄ groups"}, {"frequency_cm-1": 223, "symmetry": "Au", "relative_intensity": 4, "raman_active": false, "kinetic_energy": "O 78%", "motion": "turns WO₄ groups"}, {"frequency_cm-1": 227, "symmetry": "Ag", "relative_intensity": null, "raman_active": true, "kinetic_energy": "O 78%", "motion": "turns WO₄ groups"}, {"frequency_cm-1": 229, "symmetry": "Au", "relative_intensity": 0, "raman_active": false, "kinetic_energy": "O 81%", "motion": "turns WO₄ groups"}, {"frequency_cm-1": 233, "symmetry": "Ag", "relative_intensity": null, "raman_active": true, "kinetic_energy": "O 83%", "motion": "turns WO₄ groups"}, {"frequency_cm-1": 241, "symmetry": "Au", "relative_intensity": 0, "raman_active": false, "kinetic_energy": "O 83%", "motion": "turns WO₄ groups"}, {"frequency_cm-1": 268, "symmetry": "Au", "relative_intensity": 2, "raman_active": false, "kinetic_energy": "O 89%", "motion": "bends WO₄ groups"}, {"frequency_cm-1": 281, "symmetry": "Ag", "relative_intensity": null, "raman_active": true, "kinetic_energy": "O 94%", "motion": "bends WO₄ groups"}, {"frequency_cm-1": 287, "symmetry": "Au", "relative_intensity": 4, "raman_active": false, "kinetic_energy": "O 90%", "motion": "bends WO₄ groups"}, {"frequency_cm-1": 290, "symmetry": "Ag", "relative_intensity": null, "raman_active": true, "kinetic_energy": "O 94%", "motion": "bends WO₄ groups"}, {"frequency_cm-1": 297, "symmetry": "Au", "relative_intensity": 0, "raman_active": false, "kinetic_energy": "O 95%", "motion": "bends WO₄ groups"}, {"frequency_cm-1": 315, "symmetry": "Au", "relative_intensity": 4, "raman_active": false, "kinetic_energy": "O 93%", "motion": "bends WO₄ groups"}, {"frequency_cm-1": 319, "symmetry": "Ag", "relative_intensity": null, "raman_active": true, "kinetic_energy": "O 93%", "motion": "bends WO₄ groups"}, {"frequency_cm-1": 322, "symmetry": "Au", "relative_intensity": 2, "raman_active": false, "kinetic_energy": "O 93%", "motion": "bends WO₄ groups"}, {"frequency_cm-1": 325, "symmetry": "Ag", "relative_intensity": null, "raman_active": true, "kinetic_energy": "O 96%", "motion": "bends WO₄ groups"}, {"frequency_cm-1": 331, "symmetry": "Ag", "relative_intensity": null, "raman_active": true, "kinetic_energy": "O 93%", "motion": "bends WO₄ groups"}, {"frequency_cm-1": 334, "symmetry": "Au", "relative_intensity": 3, "raman_active": false, "kinetic_energy": "O 91%", "motion": "bends WO₄ groups"}, {"frequency_cm-1": 340, "symmetry": "Ag", "relative_intensity": null, "raman_active": true, "kinetic_energy": "O 95%", "motion": "bends WO₄ groups"}, {"frequency_cm-1": 344, "symmetry": "Au", "relative_intensity": 2, "raman_active": false, "kinetic_energy": "O 98%", "motion": "bends WO₄ groups"}, {"frequency_cm-1": 352, "symmetry": "Ag", "relative_intensity": null, "raman_active": true, "kinetic_energy": "O 94%", "motion": "bends WO₄ groups"}, {"frequency_cm-1": 354, "symmetry": "Au", "relative_intensity": 4, "raman_active": false, "kinetic_energy": "O 94%", "motion": "bends WO₄ groups"}, {"frequency_cm-1": 379, "symmetry": "Ag", "relative_intensity": null, "raman_active": true, "kinetic_energy": "O 97%", "motion": "bends WO₄ groups"}, {"frequency_cm-1": 390, "symmetry": "Ag", "relative_intensity": null, "raman_active": true, "kinetic_energy": "O 95%", "motion": "bends WO₄ groups"}, {"frequency_cm-1": 395, "symmetry": "Au", "relative_intensity": 3, "raman_active": false, "kinetic_energy": "O 95%", "motion": "bends WO₄ groups"}, {"frequency_cm-1": 409, "symmetry": "Au", "relative_intensity": 14, "raman_active": false, "kinetic_energy": "O 94%", "motion": "bends WO₄ groups"}, {"frequency_cm-1": 415, "symmetry": "Ag", "relative_intensity": null, "raman_active": true, "kinetic_energy": "O 92%", "motion": "bends WO₄ groups"}, {"frequency_cm-1": 745, "symmetry": "Au", "relative_intensity": 100, "raman_active": false, "kinetic_energy": "O 88%", "motion": "stretches W–O antisymmetrically"}, {"frequency_cm-1": 750, "symmetry": "Ag", "relative_intensity": null, "raman_active": true, "kinetic_energy": "O 89%", "motion": "stretches W–O antisymmetrically"}, {"frequency_cm-1": 790, "symmetry": "Ag", "relative_intensity": null, "raman_active": true, "kinetic_energy": "O 90%", "motion": "stretches W–O antisymmetrically"}, {"frequency_cm-1": 796, "symmetry": "Au", "relative_intensity": 11, "raman_active": false, "kinetic_energy": "O 90%", "motion": "stretches W–O antisymmetrically"}, {"frequency_cm-1": 828, "symmetry": "Ag", "relative_intensity": null, "raman_active": true, "kinetic_energy": "O 89%", "motion": "stretches W–O antisymmetrically"}, {"frequency_cm-1": 840, "symmetry": "Au", "relative_intensity": 93, "raman_active": false, "kinetic_energy": "O 89%", "motion": "stretches W–O antisymmetrically"}, {"frequency_cm-1": 848, "symmetry": "Ag", "relative_intensity": null, "raman_active": true, "kinetic_energy": "O 89%", "motion": "stretches W–O antisymmetrically"}, {"frequency_cm-1": 856, "symmetry": "Au", "relative_intensity": 4, "raman_active": false, "kinetic_energy": "O 89%", "motion": "stretches W–O antisymmetrically"}, {"frequency_cm-1": 859, "symmetry": "Ag", "relative_intensity": null, "raman_active": true, "kinetic_energy": "O 89%", "motion": "stretches W–O antisymmetrically"}, {"frequency_cm-1": 878, "symmetry": "Au", "relative_intensity": 98, "raman_active": false, "kinetic_energy": "O 90%", "motion": "stretches W–O antisymmetrically"}, {"frequency_cm-1": 897, "symmetry": "Ag", "relative_intensity": null, "raman_active": true, "kinetic_energy": "O 90%", "motion": "stretches W–O antisymmetrically"}, {"frequency_cm-1": 938, "symmetry": "Au", "relative_intensity": 7, "raman_active": false, "kinetic_energy": "O 91%", "motion": "stretches W–O antisymmetrically"}, {"frequency_cm-1": 985, "symmetry": "Au", "relative_intensity": 6, "raman_active": false, "kinetic_energy": "O 99%", "motion": "stretches W–O symmetrically"}, {"frequency_cm-1": 985, "symmetry": "Ag", "relative_intensity": null, "raman_active": true, "kinetic_energy": "O 99%", "motion": "stretches W–O symmetrically"}, {"frequency_cm-1": 989, "symmetry": "Au", "relative_intensity": 4, "raman_active": false, "kinetic_energy": "O 100%", "motion": "stretches W–O symmetrically"}, {"frequency_cm-1": 997, "symmetry": "Ag", "relative_intensity": null, "raman_active": true, "kinetic_energy": "O 100%", "motion": "stretches W–O symmetrically"}]}, "ground_state": {"method": "r²SCAN", "program": "our DFT code", "energy_above_hull_meV_per_atom": 0, "magnetic_order_without_4f_moments": "none"}, "notes_on_the_results": {"notes": ["The second strongest line, at 878 cm⁻¹, is 98% as strong as the strongest, so a small error could make them change places.", "The Born charges, as means over directions and each element's atoms, are 4.55 for Dy, 4.57 for W, −1.99 for O and −1.16 for Br. A line's dipole needn't follow from the mean Born charges, since their principal values run from −4.40 to −0.73 for O and from −1.85 to −0.74 for Br."]}, "run_times": {"this_property": ["Our DFT code, r²SCAN DFPT Γ-point phonons, permittivity and Born charges with their ground state (28 atoms, 24 k-points, 288-point k-mesh for the field's response in a reduced basis): 51 min on 16 vCPUs (Intel Xeon)."]}}